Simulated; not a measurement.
{"formula": "Fe5Co2", "space_group": "C2/m", "property": "magnetocrystalline anisotropy and orbital moments", "method": {"name": "r²SCAN with spin–orbit coupling, in the projected form, by second variation, summed by tetrahedra, without the spins' canting", "program": "dft", "known_error": "On 20 ferromagnetic metals in our tests, given their measured structures and orders, it had the measured easy direction for 16 and the anisotropy constant within a factor of two for 10, but another order can reverse its sign. r²SCAN has no unique form for spins that can tilt. On 60 random magnets with small cells, in the DFT code but with smearing, older PAW data and coarser k-meshes, the spin–orbit part in its multicollinear form, which we trust less, differed from the projected form's by a median of 21%, and had the other sign for 6."}, "notes": ["The anisotropy field is 2K/M, the magnetic hardness is √(K/μ₀M²), and the bound on the energy product is for a coercivity as large as that field.", "The anisotropy is for 0 K, and includes the dipolar energy. We haven't tested the orbital moments against measurements.", "An element's sites are numbered as they come in the structure.", "The remaining notes are on the crystal's structure and ground state.", "r²SCAN puts the magnetic metals Cr, Fe and Co too low in energy beside many of their compounds, so one that has been made can seem unstable, most of all where that element is among its competing phases.", "r²SCAN can give a metal moments that are too large, or that the real one lacks, and can choose the wrong order."], "values": {"anisotropy_constant_MJ_per_m3": 0.091, "anisotropy_energy_meV_per_magnetic_atom": 0.0065, "easy_axis": "b", "hard_axis": "[−0.60 0 1]", "direction_is_clear_of_the_k_point_error": true, "anisotropy_field_T": 0.091, "magnetic_hardness_parameter": 0.14, "bound_on_the_energy_product_kJ_per_m3": 174, "spin_magnetisation_T": 2.49, "orbital_moments_μB": {"spins along b": {"Fe1": 0.052, "Fe2": 0.051, "Fe3": 0.051, "Co": 0.072}, "spins along [0.80 0 1]": {"Fe1": 0.051, "Fe2": 0.05, "Fe3": 0.051, "Co": 0.072}}}, "structure": {"cell": {"a": 8.995, "b": 2.836, "c": 6.362, "beta": 98.18}, "sites": [["Fe", "2a", 0, 0, 0], ["Fe", "4i", 0.143, 0, 0.4232], ["Fe", "4i", 0.425, 0, 0.2849], ["Co", "4i", 0.2862, 0, 0.8594]], "relaxed_in": "r²SCAN", "starting_structure": "a calculated one from the Alexandria database"}, "ground_state": {"method": "r²SCAN", "program": "dft", "energy_above_hull_meV_per_atom": 29, "magnetic_order": "ferromagnetic"}, "notes_on_the_results": {"notes": ["Spin–orbit coupling is added to the collinear state by second variation. In r²SCAN the spin moments within atomic spheres are Fe1 2.87, Fe2 2.83, Fe3 2.82, Co 1.98 μB. The magnetic atoms are taken to be those of Fe1, Fe2, Fe3 and Co.", "The easiest direction is b. Spins along [0.80 0 1] cost 0.0065 meV per magnetic atom more, and along [−0.60 0 1], the hardest, 0.0214. The barrier between the first two is K = 0.091 MJ/m³, to within about 0.026 from the k-points and how they are summed.", "In meV per magnetic atom, the energy along [0.80 0 1] less that along b is made of +0.0056 from spin–orbit coupling in second variation with smearing, −0.0003 from removing the smearing and +0.0012 from the dipolar fields between the atoms (without a sample's shape). Half the change in each element's spin–orbit energy is Fe −0.0016, Co +0.0070. That splits what two elements cause together equally between them, and would add up to the first part if second order were exact.", "Orbital moments are means over a site's atoms, projected on orthogonalised (Löwdin) atomic orbitals, in second variation, and positive where parallel to the atom's spin.", "The dipolar part is summed over the spin density of the run without spin–orbit coupling. It leaves out each atom's field on itself, taking an atom to be all the points that lie nearest to it.", "In its projected form, r²SCAN sees the spin density only along the direction that is being tested, so a tilt of the spins away from that direction has no exchange field. Symmetry lets the spins cant when they lie along some of these directions. The projected form leaves out the energy of that canting, which can exceed the whole anisotropy, and reverse its sign.", "The finest k-mesh has 3,840 points. The directions' energies are summed on it by tetrahedra, which have no smearing but converge more slowly with the k-mesh. The density, the spin and orbital moments and the elements' shares have a Gaussian smearing of 0.1 eV. The PAW data and the cutoff, of 561 eV, are the defaults of the DFT code.", "The remaining notes are on the crystal's structure and ground state.", "The crystal lies 29 meV per atom above another structure of this formula, one from Alexandria in space group R-3m."]}, "run_times": {"this_property": ["r²SCAN single point (7 atoms, 480 k-points, spin-polarised): 31 s on 4 vCPUs (Intel Xeon).", "NumPy and SciPy, dipolar sum over the spin density: 4 s on 4 vCPUs (Intel Xeon).", "r²SCAN single point with force-theorem magnetic anisotropy, continued from the converged state (7 atoms, 480 k-points, 3,840-point k-mesh for the non-self-consistent bands, spin-polarised): 5.6 min on 4 vCPUs (Intel Xeon).", "Together these used 25 vCPU-minutes."]}}